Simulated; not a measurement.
{"title": "A matched pair for the selective deposition of Mo: Mo(CO)₆, with Hthd as the inhibitor, on Mo(110) and on SiO₂", "precursor": "Mo(CO)₆ [hexacarbonylmolybdenum]", "inhibitor": "Hthd [2,2,6,6-tetramethyl-3,5-heptanedione (enol)]", "co-reactant": "H₂ [hydrogen]", "series": ["Selective deposition: Mo(CO)₆ [hexacarbonylmolybdenum], after each inhibitor, on two surfaces. The first is bare Mo(110), and the second is amorphous SiO₂ with 4.1 OH per nm²"], "method": "Plane-wave PAW DFT, on periodic slabs. Learned potentials quenched any glass and proposed the poses and paths, and r²SCAN+rVV10 refined the lowest, so it gives the structures, bond lengths and charges. The other functionals' energies are single points on those structures, with hybrids only where the slab has a gap. A lower pose or path may exist, and only a few sorts of first reaction were searched. On a layer those were up to three sorts at what is left of the surface, and one attack on the inhibitor.", "known_errors": "Such calculations failed our test of whether they predict a measured selectivity. A kinetic rule, which we fixed beforehand, turned their energies into a call of growth on one surface, on the other, or with no selectivity. It was right for 22 of 50 published cases (44%), where always saying “no selectivity” is right for 25. Of the 25 selective cases it got 6 and had 3 backwards, and it called 9 of the other 25 selective. Where all the functionals agreed it was right for 19 of 38. On 24 further cases it got 11, as does that same guess. This tests the slabs, the energies and that rule together, and says nothing of any one energy's accuracy. The simpler comparisons of rates that are given here weren't tested themselves, and neither they nor the methods' agreement should be read as a forecast of whether or where a film grows. Each surface is one small, ideal patch, which is taken to stay as it is. A rate is that of the most reactive site that was found, however scarce, so a face with few such sites can seem as reactive as one with many. Steps, grain boundaries, dirt, later reactions, the precursor's decomposition in the gas and the growth of nuclei are left out, so a ratio of first steps' rates isn't a film's selectivity. This method's transition states missed our check against measurements: r²SCAN+rVV10 put 18 of 19, mostly of small molecules on silicon and metals, lower against the gas than experiments do, and was off by 0.38 eV on average (76% of their mean size, or 3.7 decades in a rate at 250 °C), and rev-vdW-DF2 by 0.30 eV (59%). A second check judged r²SCAN+rVV10's mean errors by pass marks that we fixed beforehand. Its measurements are mostly of small molecules, and its desorptions mostly of weakly bound ones, near 200 K. The 55 free-energy barriers to desorption from metals were 22% off, mostly too high, which passes, but is no better than guessing one value for all (rev-vdW-DF2 was 30% off, mostly too low, and misses). Without Au and Ag r²SCAN+rVV10's error is 32%, which would miss. The 31 on bare oxides and graphite were 18% off, which passes (rev-vdW-DF2 was 29% off, and misses). The 20 prefactors of desorption were 1.5 decades off, mostly too high, which only just passes, but is no better than guessing one value for all. The 16 free-energy barriers to a first reaction on metals were 26% off, mostly too low, which misses (rev-vdW-DF2 was 26% off, mostly too low, and misses). The 14 free-energy barriers to a layer's decomposition on metals were 51% off, mostly too high, which misses, and is no better than guessing one value for all (rev-vdW-DF2 was 50% off, and misses). The worst was four times too high, in a perfect layer that left its fragments no free site, and 3 more layers gave no value. The 10 chances that a precursor reacts at a collision were 4.2 decades off, too high in 8, which misses, and is no better than guessing one value for all (rev-vdW-DF2 was 4.0 decades off, too high in 8, and misses). About half of those references are our estimates from the dose that saturates a face, whereas the calculation is for its best site. The 12 chances that H₂ or CH₄ reacts at a collision with a metal were 1.6 decades off, too high in 12, which passes (rev-vdW-DF2 was 1.0 decades off, too high in 10, and passes). The 43 full layers' densities were 27% off, which misses. On metals the outcome was right for 42 of 43 molecules that react on heating, and 18 of 27 that leave whole, which misses. Another 5 of its slowest cases hadn't ended. No rate was checked for a precursor of Mo, Ru or Hf, on a native oxide, or for any precursor on a layer. The SiO₂ slab isn't in its lowest form. The values here count from the slab as it was prepared, unless they say otherwise.", "definitions": "Energies are electronic ones, in eV, with no zero-point term. A binding energy, a top and a reaction energy count from the surface and the molecule apart, and are negative where they lie lower. A reaction's top is its highest saddle, or what stands in for one, and its products may lie higher still. Its barrier is that top above the whole molecule's bound state, as it's given. No barrier was searched between that state and the gas or a path's start, so the desorption barrier is taken as the binding's size. A reaction's values are those of the site where its path was followed, and its product may lie lower at another. A table of the fastest reaction's rates takes each method's own fastest at each temperature. But on a layer each reaction's way in from the gas was followed too, and gives the top where it's the harder step. A layer's loss counts from the intact layer, with any co-reactant apart. It's that of one of the better-held molecules, so a weaker one may go sooner, and the last ones later. A method that has no value for it is given r²SCAN+rVV10's in the fates. Those and the uptakes are a freshly dosed layer's, before any co-reactant. A star marks what is bound to the surface, and ·H a molecule or ligand that has taken up a hydrogen.", "rates": {"about": "Rates are by transition-state theory, from each named method's energies on r²SCAN+rVV10's structures, with a value for each temperature. The spread is the range of the methods' logarithms. rev-vdW-DF2 and optB88-vdW are close kin, so their agreement shows little. Gases are ideal, with their translation, rigid rotation, symmetry number and spin. Calculated vibrations are r²SCAN+rVV10's harmonic ones, of the whole molecule and of the surface's light atoms that it engages. A small imaginary one counts as real, and any under 50 cm⁻¹ is raised to that. Estimated vibrations come from a rule of ours, which turns a gas's rigid motions into soft vibrations and is fitted to calculated ones, so their prefactors are only typical ones. On 919 calculated states, most of them outside that fit, it misses the free energy's thermal part by 12% on average (about 13-fold in a rate at 280 °C), and by far more with bulky ligands, so it's shifted to match a like calculated state where there is one. For a bulky precursor that is bonded or reacting on an insulator's layer, that shift instead comes from fits of ours to how tightly its structure is held, made on about 4,000 calculated states. With each face left out in turn, they miss those states' thermal part by 5% on average (about threefold in a rate at 250 °C). They're less sure in the most crowded states, and at a top that is no saddle. On a conductor's layer the same fits are used, and are less sure, since they were made on insulators. They're corrected there by half of their mean miss on the clean face, for that precursor or else for others. Every site is taken to cover 0.2 nm², to match the calculated one, to ignore its neighbours and to trap each molecule that strikes it while it's empty. Desorption follows from that by detailed balance. “At once” marks a constant over kT/h, about 10¹³ s⁻¹, where this theory fails and no spread is given. A reaction's rate is how fast an unreacted site is converted for good, if that were its only reaction. A product can fall back until its by-product leaves, or until a further step uses it up, which is assumed to take a second. Only the time that a site spends unreacted is counted, unless a reaction's note says otherwise, so a rate can exceed that step's. A reaction with no barrier, whose product lies below the bound molecule, is taken straight from the gas, with no wait as that molecule, so its rate is an upper limit. A layer's group that leaves as a molecule counts as lost only once it's in the gas. An H atom that splits off an arriving molecule on a metal is assumed not to return. The rate includes the wait for a molecule, so it can't exceed the collisions, and methods that all reach that limit may still differ on the barrier. Tunnelling, other conformers and a weakly bound molecule's free gliding are left out, so the spread isn't the whole error. These are single steps on an ideal face, and not rates of growth.", "celsius": [150, 250, 350], "pressures_Pa": {"precursor": 10, "inhibitor": 100, "co-reactant": 100}}, "surfaces": {"Mo(110)": {"is": "bare Mo(110)", "work_function_eV": {"r²SCAN+rVV10": 4.74}}, "SiO₂": {"is": "amorphous SiO₂ with 4.1 OH per nm²", "note": "This is one patch of 1.5 nm² of one glass, whose sites differ from each other and from other patches'. It has strained small rings, and hollows about 5 Å deep.", "slab's_band_edges_from_the_vacuum_eV": {"r²SCAN+rVV10": {"highest_filled": -8.15, "lowest_empty": -1.93}, "HSE06-D3(BJ)": {"highest_filled": -9.09, "lowest_empty": -1.75}}}}, "precursor_on_the_clean_surfaces": {"Mo(110)": {"doubts": ["Some of these results are doubtful; see the notes after them."], "whole_molecule": {"held_by": "9 bonds between its C and the face's Mo, 4 bonds between its Mo and the face's Mo and 5 bonds between its O and the face's Mo", "shortest_distances_Å": {"its C to the face's Mo": 2.02, "its Mo to the face's Mo": 2.69, "its O to the face's Mo": 2.12}, "its_most_stretched_bond": "Mo–C, by 22%", "bader_charge_of_the_bound_molecule_e": -3.18, "binding_energy_eV": {"r²SCAN+rVV10": -5.35, "rev-vdW-DF2": -4.77, "optB88-vdW": -4.51, "spread": "0.84 eV (16%)"}, "vibrations": "calculated", "desorption": {"log10_prefactor_per_second_at_250_C": 20.0, "log10_rate_constant_per_second": {"r²SCAN+rVV10": [-44.3, -32.0, -23.7], "rev-vdW-DF2": [-37.4, -26.4, -19.0], "optB88-vdW": [-34.3, -23.9, -16.9], "spread": [10.0, 8.1, 6.8]}}}, "fastest_reaction_by_r²SCAN+rVV10_at_250_C": {"equation": "Mo(CO)₆ → Mo(CO)₅* + CO*", "doubts": ["Some of these results are doubtful; see the notes after them."], "sort": "scission of its Mo–CO bond", "lengths_at_its_top_Å": {"Mo–C, parting": 2.7}, "bader_charge_of_the_gas's_atoms_at_its_end_e": -3.06, "reaction_energy_eV": {"r²SCAN+rVV10": -5.92, "rev-vdW-DF2": -5.3, "optB88-vdW": -5.03, "spread": "0.89 eV (15%)"}, "vibrations": "calculated", "log10_prefactor_per_second_at_250_C": 12.5, "notes_on_the_results": {"doubts": ["One of its bonds parts where no saddle was located, so its saddle is that of another stage.", "Its reaction energy is that of a lower form of the product, to which no way was calculated."]}}, "notes_on_the_results": {"doubts": ["The bound molecule has a bond far longer than in the gas (Mo–C, by 22%), so it's only loosely called whole."]}}, "SiO₂": {"cell": "1.45 nm², 101 atoms before the gas, 1×1 k-points and 540 eV", "whole_molecule": {"held_by": "2 hydrogen bonds between its O and the face's H", "shortest_distances_Å": {"its O to the face's H": 1.9}, "bader_charge_of_the_bound_molecule_e": 0.0, "binding_energy_eV": {"r²SCAN+rVV10": -0.76, "rev-vdW-DF2": -0.64, "optB88-vdW": -0.95, "HSE06-D3(BJ)": -0.89, "ωB97M-V": -0.78, "spread": "0.31 eV (41%)"}, "vibrations": "calculated", "desorption": {"log10_prefactor_per_second_at_250_C": 17.6, "log10_rate_constant_per_second": {"r²SCAN+rVV10": [9.9, 11.4, 12.3], "rev-vdW-DF2": [11.3, 12.5, "at once"], "optB88-vdW": [7.5, 9.5, 10.8], "HSE06-D3(BJ)": [8.3, 10.1, 11.3], "ωB97M-V": [9.6, 11.1, 12.2], "spread": [3.8, 3.0, null]}}}, "fastest_reaction_by_r²SCAN+rVV10_at_250_C": {"equation": "Mo(CO)₆ → Mo(CO)₅* + CO", "sort": "loss of its CO to the gas", "lengths_at_its_top_Å": {"Mo–C, parting": 3.02, "Mo–O, forming": 2.88}, "reaction_energy_with_the_by_product_in_the_gas_eV": {"r²SCAN+rVV10": 0.25, "rev-vdW-DF2": 0.41, "optB88-vdW": 0.06, "HSE06-D3(BJ)": 0.16, "ωB97M-V": 0.05, "spread": "0.36 eV (144%)"}, "desorption_barrier_of_the_by_product_eV": {"r²SCAN+rVV10": 0.11, "rev-vdW-DF2": 0.09, "optB88-vdW": 0.14, "HSE06-D3(BJ)": 0.12, "ωB97M-V": 0.11, "spread": "0.05 eV (45%)"}, "vibrations": "calculated", "log10_prefactor_per_second_at_250_C": 13.3}}}, "inhibitor_on_the_clean_surfaces": {"Mo(110)": {"cell": "1.54 nm², 88 atoms before the gas, 3×3 k-points and 540 eV", "whole_molecule": {"held_by": "4 bonds between its C and the face's Mo and 4 bonds between its O and the face's Mo", "shortest_distances_Å": {"its C to the face's Mo": 2.18, "its O to the face's Mo": 2.1}, "its_most_stretched_bond": "C–O, by 13%", "bader_charge_of_the_bound_molecule_e": -1.48, "binding_energy_eV": {"r²SCAN+rVV10": -3.16, "rev-vdW-DF2": -2.69, "optB88-vdW": -2.73, "spread": "0.47 eV (15%)"}, "vibrations": "calculated", "desorption": {"log10_prefactor_per_second_at_250_C": 19.8, "log10_rate_constant_per_second": {"r²SCAN+rVV10": [-18.2, -10.9, -6.0], "rev-vdW-DF2": [-12.7, -6.4, -2.3], "optB88-vdW": [-13.1, -6.8, -2.5], "spread": [5.5, 4.5, 3.7]}}}, "fastest_reaction_by_r²SCAN+rVV10_at_250_C": {"equation": "Hthd → thd* + H*, by O–H scission", "sort": "scission of its O–H bond", "lengths_at_its_top_Å": {"O–H, parting": 1.21}, "bader_charge_of_the_gas's_atoms_at_its_end_e": -2.31, "reaction_energy_eV": {"r²SCAN+rVV10": -4.59, "rev-vdW-DF2": -4.02, "optB88-vdW": -4.03, "spread": "0.57 eV (12%)"}, "vibrations": "calculated", "log10_prefactor_per_second_at_250_C": 13.2}, "other_reactions": [{"equation": "Hthd → C₁₁H₁₉O₂* + H*, by C–H scission", "doubts": ["Some of these results are doubtful; see the notes after them."], "r²SCAN+rVV10": {"reaction_energy_eV": -3.47}, "notes_on_the_results": {"doubts": ["Its reaction energy is that of a lower form of the product, to which no way was calculated."]}}]}, "SiO₂": {"cell": "1.45 nm², 101 atoms before the gas, 1×1 k-points and 540 eV", "whole_molecule": {"held_by": "1 hydrogen bond between its O and the face's H", "shortest_distances_Å": {"its O to the face's H": 1.71}, "bader_charge_of_the_bound_molecule_e": 0.04, "binding_energy_eV": {"r²SCAN+rVV10": -1.26, "rev-vdW-DF2": -1.15, "optB88-vdW": -1.53, "HSE06-D3(BJ)": -1.34, "ωB97M-V": -1.33, "spread": "0.38 eV (30%)"}, "vibrations": "calculated", "desorption": {"log10_prefactor_per_second_at_250_C": 18.5, "log10_rate_constant_per_second": {"r²SCAN+rVV10": [4.9, 7.5, 9.3], "rev-vdW-DF2": [6.2, 8.6, 10.2], "optB88-vdW": [1.7, 5.0, 7.1], "HSE06-D3(BJ)": [3.9, 6.7, 8.6], "ωB97M-V": [4.2, 6.9, 8.8], "spread": [4.5, 3.6, 3.1]}}}, "fastest_reaction_by_r²SCAN+rVV10_at_250_C": {"equation": "OH* + Hthd → thd* + H₂O", "sort": "condensation of its O–H with the face's O–H group", "lengths_at_its_top_Å": {"O–H, parting": 1.55, "Si–O, parting": 2.01, "H–O, forming": 1.0, "Si–O, forming": 1.68}, "reaction_energy_with_the_by_product_in_the_gas_eV": {"r²SCAN+rVV10": -0.17, "rev-vdW-DF2": -0.11, "optB88-vdW": -0.48, "HSE06-D3(BJ)": -0.32, "ωB97M-V": -0.36, "spread": "0.37 eV (218%)"}, "the_same_with_the_product_settled_to_a_lower_form_which_the_rates_do_not_use_eV": {"r²SCAN+rVV10": -0.32, "rev-vdW-DF2": -0.19, "optB88-vdW": -0.5, "HSE06-D3(BJ)": -0.35, "ωB97M-V": -0.47, "spread": "0.31 eV (97%)"}, "desorption_barrier_of_the_by_product_eV": {"r²SCAN+rVV10": 0.44, "rev-vdW-DF2": 0.34, "optB88-vdW": 0.41, "HSE06-D3(BJ)": 0.35, "ωB97M-V": 0.4, "spread": "0.10 eV (23%)"}, "vibrations": "calculated", "log10_prefactor_per_second_at_250_C": 12.0}, "other_reactions": [{"equation": "Hthd → thd* + H*, by O–H scission, opening one of the face's Si–O bonds", "doubts": ["Some of these results are doubtful; see the notes after them."], "r²SCAN+rVV10": {"reaction_energy_eV": -0.61}, "notes_on_the_results": {"doubts": ["At 250 °C its product mostly falls back.", "Its reaction energy is that of a lower form of the product, to which no way was calculated."]}}]}}, "inhibitor_layers": {"Mo(110)": {"form": "a layer of C₁₁H₁₉O₂ from Hthd, held by C–Mo and O–Mo bonds (Hthd → C₁₁H₁₉O₂* + ½ H₂)", "molecules_in_the_cell": 2, "molecules_per_nm2": 1.3, "height_Å": 5.4, "bonds_to_the_face": {"C–Mo": {"for_each_molecule": 4.0, "mean_Å": 2.33}, "O–Mo": {"for_each_molecule": 5.0, "mean_Å": 2.19}}, "share_of_the_face_hidden_from_above": 0.71, "widest_opening_from_above_Å": 4.1, "widest_opening_with_one_missing_Å": 6.6, "energy_of_adding_the_first_eV": {"r²SCAN+rVV10": -3.84, "rev-vdW-DF2": -3.44, "optB88-vdW": -3.49, "spread": "0.40 eV (10%)"}, "loss_by_H₂": {"equation": "C₁₁H₁₉O₂* + H₂ → Hthd + H*", "doubts": ["Some of these results are doubtful; see the notes after them."], "note": "In r²SCAN+rVV10 its top is crossed far faster than this, and the rate is set by the escape of what leaves.", "reaction_energy_with_the_by_product_adsorbed_eV": {"r²SCAN+rVV10": 0.11, "rev-vdW-DF2": 0.22, "optB88-vdW": 0.3, "spread": "0.19 eV (173%)"}, "reaction_energy_with_the_by_product_in_the_gas_eV": {"r²SCAN+rVV10": 3.0, "rev-vdW-DF2": 2.72, "optB88-vdW": 2.92, "spread": "0.28 eV (9%)"}, "vibrations": "calculated", "log10_rate_per_molecule_per_second": {"r²SCAN+rVV10": [-27.6, -19.7, -14.9], "rev-vdW-DF2": [-23.5, -17.0, -12.6], "optB88-vdW": [-25.9, -18.9, -14.2], "spread": [4.1, 2.7, 2.3]}, "notes_on_the_results": {"doubts": ["One of its bonds parts where no saddle was located, so its saddle is that of another stage.", "This is of H₂'s binding. The bound molecule has a bond far longer than in the gas (H–H, by 23%), so it's only loosely called whole."]}}}, "SiO₂": {"form": "a layer of C₁₁H₁₉O₂ from Hthd, held by O–Si bonds, in place of some of the face's OH (Hthd + OH* → C₁₁H₁₉O₂* + H₂O)", "doubts": ["Some of these results are doubtful; see the notes after them."], "molecules_in_the_cell": 2, "molecules_per_nm2": 1.4, "height_Å": 4.9, "bonds_to_the_face": {"O–Si": {"for_each_molecule": 1.5, "mean_Å": 1.77}}, "hydrogen_bonds": {"the face's O–H to its O": {"for_each_molecule": 0.5, "mean_Å": 1.92}}, "share_of_the_face_hidden_from_above": 0.73, "widest_opening_from_above_Å": 3.4, "widest_opening_with_one_missing_Å": 6.9, "face's_protons_left_in_the_cell": {"O–H": 4}, "energy_of_adding_the_first_eV": {"r²SCAN+rVV10": -0.32, "rev-vdW-DF2": -0.19, "optB88-vdW": -0.5, "HSE06-D3(BJ)": -0.35, "ωB97M-V": -0.46, "spread": "0.31 eV (97%)"}, "loss_by_heat": {"equation": "C₁₁H₁₉O₂* + H* → Hthd", "doubts": ["Some of these results are doubtful; see the notes after them."], "note": "In r²SCAN+rVV10 its top is crossed far faster than this, and the rate is set by the escape of what leaves.", "reaction_energy_with_the_by_product_adsorbed_eV": {"r²SCAN+rVV10": 2.35, "rev-vdW-DF2": 2.04, "optB88-vdW": 2.09, "HSE06-D3(BJ)": 2.39, "ωB97M-V": 2.34, "spread": "0.35 eV (15%)"}, "reaction_energy_with_the_by_product_in_the_gas_eV": {"r²SCAN+rVV10": 3.46, "rev-vdW-DF2": 3.07, "optB88-vdW": 3.61, "HSE06-D3(BJ)": 3.58, "ωB97M-V": 3.58, "spread": "0.54 eV (16%)"}, "vibrations": "calculated", "log10_rate_per_molecule_per_second": {"r²SCAN+rVV10": [-21.0, -13.5, -8.4], "rev-vdW-DF2": [-16.4, -9.7, -5.3], "optB88-vdW": [-22.9, -14.9, -9.6], "HSE06-D3(BJ)": [-22.5, -14.6, -9.4], "ωB97M-V": [-22.5, -14.6, -9.4], "spread": [6.5, 5.2, 4.3]}, "notes_on_the_results": {"doubts": ["The layer is crowded, in that its weakest molecule gains up to 0.5 eV less than a lone one in r²SCAN+rVV10. Any one molecule's loss can relieve that, so a fast loss may only thin the layer."]}}, "loss_by_H₂": {"equation": "C₁₁H₁₉O₂* + H₂ → Hthd + H*", "doubts": ["Some of these results are doubtful; see the notes after them."], "reaction_energy_with_the_by_product_in_the_gas_eV": {"r²SCAN+rVV10": 1.49, "rev-vdW-DF2": 1.33, "optB88-vdW": 1.79, "HSE06-D3(BJ)": 1.47, "ωB97M-V": 1.62, "spread": "0.46 eV (31%)"}, "vibrations": "calculated", "log10_rate_per_molecule_per_second": {"r²SCAN+rVV10": [-19.8, -15.4, -12.4], "rev-vdW-DF2": [-19.1, -14.8, -11.9], "optB88-vdW": [-19.7, -15.3, -12.3], "HSE06-D3(BJ)": [-19.6, -15.2, -12.2], "ωB97M-V": [-21.9, -17.0, -13.8], "spread": [2.8, 2.2, 1.9]}, "notes_on_the_results": {"doubts": ["The layer is crowded, in that its weakest molecule gains up to 0.5 eV less than a lone one in r²SCAN+rVV10. Any one molecule's loss can relieve that, so a fast loss may only thin the layer."]}}, "notes_on_the_results": {"doubts": ["At 200 °C, with the inhibitor at 100 Pa and what it gives off at 0.1 Pa, this layer's free energy is up to 0.2 eV a cell above that of a layer of 1 molecule, by r²SCAN+rVV10 and a lone molecule's thermal terms. So it would fill only with more of the inhibitor, or less of that gas."]}}}, "precursor_on_a_full_layer": {"Mo(110)": {"cell": "1.54 nm², with 152 atoms in the slab and its layer, 2×2 k-points and a cutoff of 540 eV", "not_searched": ["No further reaction was searched, since in the learned potential the precursor reacts freely with the face itself."], "whole_molecule": {"held_by": "bonding of its O to the face's Mo", "shortest_distances_Å": {"its O to the face's Mo": 2.4}, "height_of_its_Mo_above_the_undisturbed_layer's_highest_heavy_atom_Å": 1.1, "bader_charge_of_the_bound_molecule_e": -0.2, "binding_energy_eV": {"r²SCAN+rVV10": -0.53, "rev-vdW-DF2": -0.34, "optB88-vdW": -0.59, "spread": "0.25 eV (47%)"}, "vibrations": "estimated", "desorption": {"log10_prefactor_per_second_at_250_C": 17.1, "log10_rate_constant_per_second": {"r²SCAN+rVV10": [11.1, 12.3, 13.0], "rev-vdW-DF2": ["at once", "at once", "at once"], "optB88-vdW": [10.5, 11.7, 12.6]}}}, "notes_on_the_results": {"doubts": ["The whole precursor binds more strongly once it has entered between the inhibitors, which is listed as a reaction."]}}, "SiO₂": {"note": "These take the layer as given, though r²SCAN+rVV10 doesn't show it to stay at 150 °C.", "cell": "1.45 nm², with 161 atoms in the slab and its layer, 1×1 k-points and a cutoff of 540 eV", "whole_molecule": {"held_by": "no bond or hydrogen bond, going by distances", "shortest_distances_Å": {"its O to the face's Si": 3.32}, "height_of_its_Mo_above_the_undisturbed_layer's_highest_heavy_atom_Å": -0.3, "bader_charge_of_the_bound_molecule_e": -0.04, "binding_energy_eV": {"r²SCAN+rVV10": -0.54, "rev-vdW-DF2": -0.44, "optB88-vdW": -0.76, "HSE06-D3(BJ)": -0.59, "ωB97M-V": -0.65, "spread": "0.32 eV (59%)"}, "vibrations": "estimated", "desorption": {"log10_prefactor_per_second_at_250_C": 16.4, "log10_rate_constant_per_second": {"r²SCAN+rVV10": [11.3, 12.3, 12.9], "rev-vdW-DF2": [12.5, "at once", "at once"], "optB88-vdW": [8.7, 10.2, 11.2], "HSE06-D3(BJ)": [10.7, 11.8, 12.5], "ωB97M-V": [10.0, 11.3, 12.1], "spread": [3.8, null, null]}}}, "other_reactions": [{"equation": "[C₁₁H₁₉O₂]* + Mo(CO)₆ → [C₁₁H₁₉O₂]Mo(CO)₅* + CO, where the inhibitor's group is in square brackets", "doubts": ["Some of these results are doubtful; see the notes after them."], "r²SCAN+rVV10": {"reaction_energy_with_the_by_product_in_the_gas_eV": 1.04}, "notes_on_the_results": {"doubts": ["Its saddle wasn't followed down to the reactants and the products.", "The search met a form of the layer that lies 0.32 eV below the one that it was given, and its energies count from that."]}}], "notes_on_the_results": {"doubts": ["The search met a form of the layer that lies 0.32 eV below the one that it was given, and its energies count from that."]}}}, "precursor_on_a_layer_with_one_molecule_missing": {"Mo(110)": {"cell": "1.54 nm², with 120 atoms in the slab and its layer, 2×2 k-points and a cutoff of 540 eV", "doubts": ["Some of these results are doubtful; see the notes after them."], "not_searched": ["No further reaction was searched, since in the learned potential the precursor reacts freely with the face itself."], "whole_molecule": {"held_by": "bonding of its C to the face's Mo, bonding of its Mo to the face's Mo and bonding of its O to the face's Mo", "shortest_distances_Å": {"its C to the face's Mo": 2.02}, "height_of_its_Mo_above_the_undisturbed_layer's_highest_heavy_atom_Å": -2.1, "bader_charge_of_the_bound_molecule_e": -3.71, "binding_energy_eV": {"r²SCAN+rVV10": -5.4, "rev-vdW-DF2": -4.74, "optB88-vdW": -4.5, "spread": "0.90 eV (17%)"}, "vibrations": "estimated", "desorption": {"log10_prefactor_per_second_at_250_C": 20.0, "log10_rate_constant_per_second": {"r²SCAN+rVV10": [-43.7, -31.5, -23.3], "rev-vdW-DF2": [-35.9, -25.2, -17.9], "optB88-vdW": [-33.1, -22.9, -16.0], "spread": [10.6, 8.6, 7.3]}}}, "fastest_reaction_by_r²SCAN+rVV10_at_250_C": {"equation": "Mo(CO)₆ → its products* (Mo–C parted)", "doubts": ["Some of these results are doubtful; see the notes after them."], "sort": "the reaction of a pose as DFT relaxed it", "reaction_energy_eV": {"r²SCAN+rVV10": -5.52, "rev-vdW-DF2": -4.87, "optB88-vdW": -4.66, "spread": "0.86 eV (16%)"}, "vibrations": "estimated", "notes_on_the_results": {"doubts": ["No barrier was found on the path to its product, so its rate is an upper limit.", "That nothing hinders its way from the gas is the learned potential's finding alone."]}}, "notes_on_the_results": {"doubts": ["It counts as whole here, but has taken so much charge from the surface that it has all but reacted."]}}, "SiO₂": {"note": "These take the layer as given, though r²SCAN+rVV10 doesn't show it to stay at 150 °C.", "cell": "1.45 nm², with 131 atoms in the slab and its layer, 1×1 k-points and a cutoff of 540 eV", "whole_molecule": {"held_by": "hydrogen bonding of its O to the face's H", "shortest_distances_Å": {"its O to the face's H": 1.95}, "height_of_its_Mo_above_the_undisturbed_layer's_highest_heavy_atom_Å": -1.5, "bader_charge_of_the_bound_molecule_e": -0.02, "binding_energy_eV": {"r²SCAN+rVV10": -0.84, "rev-vdW-DF2": -0.7, "optB88-vdW": -1.05, "HSE06-D3(BJ)": -0.92, "ωB97M-V": -0.89, "spread": "0.35 eV (42%)"}, "vibrations": "estimated", "desorption": {"log10_prefactor_per_second_at_250_C": 16.4, "log10_rate_constant_per_second": {"r²SCAN+rVV10": [7.7, 9.4, 10.5], "rev-vdW-DF2": [9.4, 10.8, 11.7], "optB88-vdW": [5.2, 7.4, 8.8], "HSE06-D3(BJ)": [6.8, 8.7, 9.9], "ωB97M-V": [7.2, 9.0, 10.1], "spread": [4.2, 3.4, 2.9]}}}}}, "comparison": {"about": "These are calculated steps on ideal slabs, and no forecast of whether or where a film grows, even where the methods agree. A rule that we built on such steps called 22 of 50 published cases of selective deposition rightly (44%), where always saying “no selectivity” gets 25. What follows comes from the same states as the rates above. The precursor's uptake is how often an empty site gains it for at least a second. Where the bound molecule stays that long, every collision is assumed to count, less any that a calculated saddle before that state turns back. Otherwise it's the collisions times the chance of its likeliest reaction that leaves its central atom there. It has a range where a product can fall back or carry that atom off, or where the whole molecule, if it ignored its neighbours, would fill most sites but leaves within a second, as the further step that uses that state up takes a second or no time. Where r²SCAN+rVV10 has a by-product leave within that second, its calculated exit is the further step, and gives no range. By our own criterion the inhibitor stays where a lone molecule takes the layer's form within 100 s at 100 Pa, and then can't return to the gas within a second. A form that loses an H to a metal, or an acidic one to a bare metallic nitride's N or a metal's adsorbed O (whose hop to the metal is assumed), stays instead unless it's over 0.2 eV uphill in free energy, with that H adsorbed or gone as H₂ at 0.1 Pa, and always where we lack the H's energy. The layer is then taken to be complete, unless heat removes one of its molecules, or takes one over the top of a scission on a metal (other than a β hydrogen's), within a second, which may only thin it, and the precursor then has no rate. Nor has it where a form that wouldn't last crosses such a top, or loses one of two fragments other than H, sooner than it returns to the gas. Otherwise, where no form stays the surface is taken to be clean, though a few molecules may still break there, and where only another form does, whose layer wasn't calculated, the precursor has no rate. A layer is full by our own cut-off on what a further molecule gains, and a missing molecule's site is as it was before the inhibitor came. Further bonds, cross-links and reactions of a molecule's leftover ligands are left out, and only a few sorts of loss were searched. A form that has given off a by-product is assumed not to return, though on a hydroxylated oxide it might, by taking a neighbouring OH's proton.", "the_inhibitor's_fate": {"Mo(110)": {"note": "These leave out its decomposition, which has no calculated rate.", "r²SCAN+rVV10": ["stays unless it decomposes", "stays unless it decomposes", "stays unless it decomposes"], "rev-vdW-DF2": ["stays unless it decomposes", "stays unless it decomposes", "stays unless it decomposes"], "optB88-vdW": ["stays unless it decomposes", "stays unless it decomposes", "stays unless it decomposes"]}, "SiO₂": {"r²SCAN+rVV10": ["reacts too slowly to stay", "stays but may not fill its layer", "stays but may not fill its layer"], "rev-vdW-DF2": ["reacts too slowly to stay", "reacts too slowly to stay", "reacts too slowly to stay"], "optB88-vdW": ["reacts too slowly to stay", "stays", "stays"], "HSE06-D3(BJ)": ["reacts too slowly to stay", "stays", "stays but may not fill its layer"], "ωB97M-V": ["reacts too slowly to stay", "stays", "stays"]}}, "log10_of_the_precursor's_uptake_on_Mo(110)_over_that_on_SiO₂": {"without the inhibitor": {"r²SCAN+rVV10": [9.9, 8.8, 8.1], "rev-vdW-DF2": [11.6, 10.3, 9.3], "optB88-vdW": [7.1, 6.6, 6.2], "spread": [4.5, 3.7, 3.1]}}, "at_250_C": {"the inhibitor": "By r²SCAN+rVV10, on Mo(110) the inhibitor stays unless it decomposes, and on SiO₂ it stays but may not fill its layer. On Mo(110) one more molecule would still lower the free energy, by about 1.0 eV, so a real layer is probably denser, and may block better. On Mo(110) no rate is given for the layer's loss by heat. On SiO₂ the full layer's free energy is up to 0.3 eV a cell above that of 1 of its 2 molecules, with its by-product at 0.1 Pa, so it may not fill. By rev-vdW-DF2, on SiO₂ it reacts too slowly to stay. The film's own surface is like Mo(110), so in this model further doses of the inhibitor would fare on the film as they do there.", "without the inhibitor": "By r²SCAN+rVV10, on Mo(110) the precursor binds by 5.4 eV and stays, and is assumed to be taken up at every collision, which is an upper limit, as any barrier on its way in is left out. On Mo(110) its bound state already has a bond far longer than in the gas, and so is partly reacted. On SiO₂ the precursor is taken up by reacting (Mo(CO)₆ → Mo(CO)₅* + CO), at about 10^-5 s⁻¹. Its calculated uptake is at least tenfold faster on Mo(110) by all 3 methods."}}}